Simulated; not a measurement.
{"formula": "CsRe(H3PO4)(HPO4)2", "space_group": "P-1", "property": "electronic permittivity and Born charges", "method": {"name": "HSE06 perturbation theory, with the ions held, on the structure from r²SCAN, in its magnetic order", "program": "dft", "known_error": "In our tests of HSE06 on 15 magnetic insulators, beside four in which it gave no value or didn't finish, the electronic permittivity was typically 6% from the measured one, and no crystal's mean error was much over 10%, except in two compounds of Eu, whose values were 20 and 51% too high, but no tested crystal was molecular or hydrogen-bonded or had a moment on a 4d or 5d metal."}, "notes": ["The indices and the reflectance, at normal incidence, hold well below the gap and above the vibrations, and the polarisability is by Clausius and Mossotti's relation. A single permittivity is a mean over directions, and the single index and the reflectance follow from the mean electronic permittivity. The principal indices are listed lowest first, and the birefringence is their spread.", "Tensors have x along a and y in the plane of a and b, and a Born tensor is that of the atom at its site's listed position, with a row for each direction of the field. An element's sites are numbered in the structure's order.", "The structure's stability wasn't tested in HSE06.", "The values leave out spin–orbit coupling.", "The remaining notes are on the crystal's structure and ground state.", "The magnetic orders were compared without spin–orbit coupling, which is strong on Re, and can change which is lowest.", "r²SCAN can choose the wrong magnetic order, or give one to a crystal that really has none."], "caution": "The crystal's structure or ground state is in some doubt; see the notes after the results.", "values": {"electronic_permittivity": 2.5, "refractive_index": 1.58, "principal_refractive_indices": [1.562, 1.585, 1.6], "birefringence": 0.038, "reflectance_below_the_gap": 0.051, "electronic_polarisability_Å3_per_formula_unit": 22.3, "electronic_permittivity_tensor": [[2.52, -0.04, 0.01], [-0.04, 2.47, -0.04], [0.01, -0.04, 2.52]], "born_charges_e": [{"site": "Cs", "mean": 1.35, "tensor": [[1.31, 0, -0.02], [0.05, 1.33, 0], [-0.02, -0.05, 1.43]]}, {"site": "Re", "mean": 3.05, "tensor": [[3.43, -0.19, -0.16], [0.16, 3.35, 0.25], [-0.17, 0.19, 2.37]]}, {"site": "H1", "mean": 0.86, "tensor": [[0.35, -0.14, 0.12], [-0.08, 1.61, -0.93], [0.05, -0.45, 0.63]]}, {"site": "H2", "mean": 0.86, "tensor": [[1.33, -0.12, -0.56], [-0.52, 0.39, 0.32], [-0.85, 0.15, 0.86]]}, {"site": "H3", "mean": 0.71, "tensor": [[0.59, -0.06, 0.31], [-0.05, 0.43, -0.21], [0.44, -0.27, 1.12]]}, {"site": "H4", "mean": 0.83, "tensor": [[1.5, -0.62, 0.63], [-0.24, 0.48, -0.1], [0.35, -0.13, 0.5]]}, {"site": "H5", "mean": 0.94, "tensor": [[0.6, 0.17, -0.56], [0.3, 0.53, -0.67], [-0.56, -0.38, 1.69]]}, {"site": "P1", "mean": 3.27, "tensor": [[3.93, -0.45, -0.56], [-1.08, 3.69, 0.62], [-0.53, 0.6, 2.19]]}, {"site": "P2", "mean": 3.31, "tensor": [[3.8, 0.91, -0.08], [0.52, 3.97, 0.44], [-0.38, 0, 2.16]]}, {"site": "P3", "mean": 3.46, "tensor": [[3.19, 0.03, 0.1], [-0.19, 3.19, 0], [0.95, 0.32, 4.01]]}, {"site": "O1", "mean": -1.53, "tensor": [[-1.79, 0.94, 0.04], [1.0, -1.73, -0.08], [0.34, -0.37, -1.07]]}, {"site": "O2", "mean": -1.57, "tensor": [[-1.85, -0.93, -0.32], [-1.04, -1.77, -0.33], [0.09, 0.1, -1.09]]}, {"site": "O3", "mean": -1.54, "tensor": [[-1.67, 0.85, 0.79], [0.88, -1.66, -0.54], [0.4, -0.21, -1.3]]}, {"site": "O4", "mean": -1.78, "tensor": [[-1.53, 0.44, 0.31], [0.55, -2.6, -0.15], [0.43, -0.34, -1.21]]}, {"site": "O5", "mean": -1.83, "tensor": [[-1.58, -0.14, -0.77], [-0.1, -1.11, 0.1], [-1.08, -0.04, -2.81]]}, {"site": "O6", "mean": -1.42, "tensor": [[-1.0, 0.18, 0.04], [0.44, -2.42, 0.04], [0.11, 0, -0.84]]}, {"site": "O7", "mean": -1.6, "tensor": [[-1.74, -0.89, 0.03], [-0.75, -1.79, 0.52], [-0.24, 0.32, -1.28]]}, {"site": "O8", "mean": -1.38, "tensor": [[-2.37, -0.13, -0.19], [0.04, -1.04, -0.03], [-0.03, 0, -0.74]]}, {"site": "O9", "mean": -1.45, "tensor": [[-1.37, 0.23, 0.44], [0.47, -1.33, -0.61], [0.47, -0.72, -1.64]]}, {"site": "O10", "mean": -1.74, "tensor": [[-2.6, -0.04, 0.17], [-0.35, -1.18, 0.33], [0.41, 0.28, -1.42]]}, {"site": "O11", "mean": -1.51, "tensor": [[-1.09, 0.12, 0.09], [0.15, -1.43, 0.73], [-0.23, 0.67, -2.0]]}, {"site": "O12", "mean": -1.29, "tensor": [[-1.44, -0.16, 0.14], [-0.13, -0.87, 0.29], [0.05, 0.34, -1.55]]}]}, "structure": {"cell": {"a": 8.675, "b": 8.668, "c": 8.818, "alpha": 116.86, "beta": 102.05, "gamma": 97.34}, "sites": [["Cs", "2i", 0.1541, 0.2617, 0.4301], ["Re", "2i", 0.0605, 0.5418, 0.1412], ["H", "2i", 0.2035, 0.9744, 0.9825], ["H", "2i", 0.301, 0.9729, 0.7346], ["H", "2i", 0.4303, 0.7391, 0.3204], ["H", "2i", 0.4339, 0.3041, 0.9391], ["H", "2i", 0.443, 0.701, 0.7773], ["P", "2i", 0.1748, 0.2283, 0.8898], ["P", "2i", 0.2628, 0.7433, 0.9987], ["P", "2i", 0.3734, 0.7436, 0.5461], ["O", "2i", 0.0323, 0.2417, 0.7608], ["O", "2i", 0.1221, 0.5996, 0.8296], ["O", "2i", 0.1648, 0.3345, 0.0824], ["O", "2i", 0.1738, 0.0362, 0.8384], ["O", "2i", 0.2006, 0.6379, 0.4353], ["O", "2i", 0.2175, 0.9273, 0.0686], ["O", "2i", 0.2654, 0.6966, 0.15], ["O", "2i", 0.3338, 0.3219, 0.875], ["O", "2i", 0.3857, 0.9437, 0.6705], ["O", "2i", 0.4227, 0.7504, 0.9587], ["O", "2i", 0.4584, 0.6625, 0.655], ["O", "2i", 0.5114, 0.2568, 0.5685]], "relaxed_in": "r²SCAN", "starting_structure": "a calculated one from the Open Quantum Materials Database"}, "ground_state": {"method": "r²SCAN", "program": "dft", "energy_above_hull_meV_per_atom": 0, "magnetic_order": "antiferromagnetic"}, "notes_on_the_results": {"notes": ["The remaining notes are on the crystal's structure and ground state.", "Without a U, the gap in r²SCAN of a compound with moments on an open d shell can be several times too narrow."]}, "run_times": {"this_property": ["HSE06 single point (44 atoms, 8 k-points, spin-polarised): 1.7 min on 16 vCPUs (Intel Xeon).", "HSE06 DFPT permittivity and Born charges with their ground state (44 atoms, 8 k-points, further k-points of its own for the field's response, spin-polarised): 11 min on 32 vCPUs (Intel Xeon).", "Together these used 6.5 vCPU-hours."]}}